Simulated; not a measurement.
{"formula": "AgMn3Sn2S8", "space_group": "R3m", "property": "orbital make-up of the electronic states", "method": {"name": "r²SCAN, with Löwdin's projections of the states", "program": "our DFT code", "known_error": "In our tests on 61 crystals, our DFT code and VASP agreed within 0.05 eV on a centre and 1 point on a share nine times in ten, but another choice of orbitals often changes a share by 10 to 60% of itself, and typically moves a centre by 0.1 eV, or by 0.3 for an early metal's d and 0.7 for a metal's p."}, "notes": ["Our DFT code projects the states on free atoms' orbitals, made orthogonal by Löwdin's method, and our own script averages over energy, so counts and shares are approximate.", "A shell's centre is the mean energy of the middle 80% of its filled states, over all its element's atoms, and its marks are the means around their 10% and 90% points. Its count includes its share of the bonds, so a formally empty shell has one too.", "Energies are from the Fermi level, and states are counted down to −12 eV, or −17 for Sn 5s, Sn 5p and S 3p. A shell may have gaps between its marks, so its centre is a mean and needn't be a level. Weight in a distant band can pull a mark far out, and the centre too.", "Densities of states are of both spins, and are converged to about 5%, except beside narrow peaks and in dips. Those at the Fermi level are averaged over about 0.1 eV, so beside a steep edge they take in its tail.", "The rest of the states lies in shells that aren't named, such as most elements' outer s, or in no orbital, as between the atoms. Most metals' empty p shells aren't projected on, so their neighbours' counts and shares take in part of that weight.", "These states are calculated without spin–orbit coupling, which would split Sn 5p.", "The remaining notes are on the crystal's structure and ground state.", "Without a U, r²SCAN can turn an insulating sulfide or selenide with moments into a metal, as r²SCAN did GaV₄S₈ in our tests, though most such metals had no gap in HSE06 either.", "r²SCAN can give a metal moments that are too large, or that the real one lacks, and can choose the wrong order."], "caution": "The crystal's structure or ground state is in some doubt; see the notes after the results.", "structure": {"cell": {"a": 7.425, "c": 18.574}, "sites": [["Ag", "3a", 0, 0, 0], ["Mn", "9b", 0.1565, 0.8435, 0.2019], ["Sn", "3a", 0, 0, 0.3594], ["Sn", "3a", 0, 0, 0.7322], ["S", "3a", 0, 0, 0.1306], ["S", "3a", 0, 0, 0.5984], ["S", "9b", 0.1558, 0.8442, 0.4537], ["S", "9b", 0.1764, 0.8236, 0.9465]], "relaxed_in": "r²SCAN", "starting_structure": "a calculated one from the Alexandria database"}, "values": {"filled_shells": {"Ag 4d": {"electrons_per_atom": 9.7, "centre_eV": -3.8, "lower_mark_eV": -5.2, "upper_mark_eV": -1.8}, "Mn 3d": {"electrons_per_atom": 5.3, "centre_eV": -3.23, "lower_mark_eV": -4.8, "upper_mark_eV": -1.2}, "Sn 5s": {"electrons_per_atom": 1.3, "centre_eV": -8.79, "lower_mark_eV": -14.4, "upper_mark_eV": -4.2}, "Sn 5p": {"electrons_per_atom": 1.9, "centre_eV": null, "lower_mark_eV": null, "upper_mark_eV": -2.8}, "S 3p": {"electrons_per_atom": 4.8, "centre_eV": -3.54, "lower_mark_eV": -5.9, "upper_mark_eV": -1.2}}, "states_at_the_fermi_level_per_eV_per_atom": 0.37, "mean_states_per_eV_per_atom_in_ranges_from_the_fermi_level": {"−1.5 to 0 eV": 0.37, "−0.3 to 0 eV": 0.28, "0 to 0.3 eV": 0.34, "0 to 1.5 eV": 0.23}, "shares_at_the_fermi_level_percent": {"S 3p": 58, "Mn 3d": 28, "Ag 4d": 4, "Sn 5s": 4, "Sn 5p": 2, "the rest": 5}, "states_at_the_fermi_level_per_eV_per_atom_of_its_element": {"Ag 4d": 0.19, "Mn 3d": 0.48, "Sn 5s": 0.094, "Sn 5p": 0.057, "S 3p": 0.38}}, "ground_state": {"method": "r²SCAN", "program": "our DFT code", "energy_above_hull_meV_per_atom": 64, "magnetic_order": "antiferromagnetic", "kind_of_order_is_decided_in_this_method": false}, "notes_on_the_results": {"notes": ["Part of Sn 5p lies far down, among the s bands, which pull its lower mark down to −13.7 eV, and can pull its centre too, which comes out at −6.83 eV, so neither is given as a value.", "Within 1.5 eV of the Fermi level the density of states, per eV and atom and averaged over about 0.1 eV, is highest (0.62) at −0.45 eV. It stays above half of that from −0.83 to −0.28 eV. Within 1.5 eV of the Fermi level it is lowest (0.091) at the upper end of that range.", "The remaining notes are on the crystal's structure and ground state.", "The magnetic order is undecided, since the lowest states are too close to rank with confidence.", "In its magnetic order, a distortion strains the crystal by up to 0.5% and shifts atoms by up to 0.03 Å, which is averaged out in the structure that is given."]}, "run_times": {"this_property": ["Our DFT code, r²SCAN single point with density of states (28 atoms, 100 k-points, 567-point k-mesh for the density of states, spin-polarised): 7.9 min on 16 vCPUs (AMD EPYC)."]}}